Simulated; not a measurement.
{"formula": "K2TeCl6", "space_group": "Fm-3m", "property": "Bader charges", "method": {"name": "r²SCAN+rVV10, with Bader's analysis of the density", "program": "our DFT code", "known_error": "In our tests on over 100 crystals, our DFT code's and VASP's mean charges of an element differed by 0.01 e in the median, and by about 0.3 e at most, in perchlorates, where our DFT code's match a calculation with all the electrons."}, "notes": ["A Bader charge is not an oxidation state: in a salt it's usually smaller, and in an alloy it also counts how the atoms share the space.", "Our own script averages the atoms' charges, and gives any maximum of the density on a bond between two like atoms of a non-metal or metalloid to those atoms.", "The values leave out spin–orbit coupling.", "The remaining notes are on the crystal's structure and ground state.", "A real form can lie above another if it is made at high pressure or temperature. DFT can also misrank two forms, as r²SCAN puts rutile above anatase, and hcp Co above bcc.", "The gap of a halide in r²SCAN+rVV10 is typically 25 to 35% too narrow, by our tests."], "structure": {"cell": {"a": 10.033}, "sites": [["K", "8c", 0.25, 0.25, 0.25], ["Te", "4a", 0, 0, 0], ["Cl", "24e", 0.2528, 0, 0]], "relaxed_in": "r²SCAN+rVV10", "starting_structure": "a calculated one from the Materials Project"}, "values": {"mean_charges_e": {"K": 0.9, "Te": 1.83, "Cl": -0.6}, "mean_basin_volumes_Å3": {"K": 23.0, "Te": 16.5, "Cl": 31.7}}, "ground_state": {"method": "r²SCAN+rVV10", "program": "our DFT code", "energy_above_hull_meV_per_atom": 15, "magnetic_order": "none"}, "notes_on_the_results": {"notes": ["The remaining notes are on the crystal's structure and ground state.", "The crystal lies 15 meV per atom above another structure of this formula, one built by analogy with a form of K₂TeBr₆, in space group P2_1/c."]}, "run_times": {"this_property": ["Our DFT code, r²SCAN+rVV10 single point with Bader charges (9 atoms, 6×6×6 k-mesh): 14 s on 4 vCPUs (AMD EPYC)."]}}